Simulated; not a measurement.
{"formula": "NbN", "space_group": "P6_3/mmc", "property": "surface energy and work function", "of": {"face": "(1 0 -1 0)", "termination": "Nb, with 2 N at 0.86 Å beneath it as cut"}, "method": {"name": "r²SCAN on a slab", "program": "dft", "known_error": "In our r²SCAN tests, work functions were 0.2 eV too low on average and up to 0.7 (37 faces of 16 crystals), and five elements' mean surface energies within 21% of measurement; compounds' are untested."}, "notes": ["The surface stress is rough: in our test on one face of a metal, it went from 0.8 to 1.9 N/m with the mesh and the thickness.", "The cut breaks 48.3 Nb–Nb (2.97 to 3.27 Å) and 24.1 Nb–N (2.21 Å) bonds per nm², for the two new faces together.", "The slab is bare and stoichiometric. A learned potential (PET-OMat) chose its cut and starting positions, from which r²SCAN relaxed it. A reconstruction may have been missed, and no other thickness was tried.", "The remaining notes are on the crystal's structure and ground state.", "A real form can lie above another if it is made at high pressure or temperature. DFT can also misrank two forms, as r²SCAN puts rutile above anatase, and hcp Co above bcc."], "values": {"surface_energy_J_per_m2": 2.47, "work_function_eV": 3.66, "tensile_surface_stress_averaged_over_directions_N_per_m": 3.2, "outer_atoms_move_out_from_slab_middle_A": {"Nb": -0.19}}, "measured": ["Measured on NbN (phase not stated): work function 3.92 eV."], "structure": {"cell": {"a": 2.97, "c": 5.58}, "sites": [["Nb", "2c", "1/3", "2/3", 0.25], ["N", "2a", 0, 0, 0]], "relaxed_in": "r²SCAN", "starting_structure": "a measured one from the Crystallography Open Database", "slab": {"atoms": 24, "thickness_A": 15.4, "surface_cell": {"a": 2.97, "b": 5.58, "gamma": 90.0}}}, "ground_state": {"method": "r²SCAN", "program": "dft", "energy_above_hull_meV_per_atom": 27, "magnetic_order": "none"}, "notes_on_the_results": {"notes": ["The remaining notes are on the crystal's structure and ground state.", "The crystal lies 27 meV per atom above another structure of this formula, one built by analogy with a form of TaN, in space group P-62m."]}, "run_times": {"this_property": ["The learned potential PET-OMat, screening and relaxations of candidate slabs, 3 runs (at most 112 atoms): from 25 s (1 face) to 73 s (13 faces) on 16 vCPUs, summing to 2.2 min.", "r²SCAN relaxation in a fixed cell, 4 runs (cell with vacuum): from 53 s (24 atoms, 91 k-points, 5 steps) to 6.2 min (56 atoms, 42 k-points, 6 steps) on 16 vCPUs (AMD EPYC), summing to 12 min.", "r²SCAN single point, 6 runs: from 11 s (8 atoms, 2,508 k-points) to 1.8 min (56 atoms, 90 k-points, cell with vacuum) on 16 vCPUs, summing to 4.4 min.", "r²SCAN single point, 2 runs (4 atoms): 34 s (4,940 k-points) and 47 s (4,788 k-points) on 4 vCPUs (Intel Xeon).", "Together these used 5.2 vCPU-hours.", "These runs were for 4 cuts of its faces together."]}}